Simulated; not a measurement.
{"formula": "Ba2AgZnSn2", "space_group": "P-6m2", "property": "electric field gradients and quadrupole couplings", "method": {"name": "r²SCAN", "program": "dft", "known_error": "In our tests on 74 crystals, 83 quadrupole couplings of various elements lay typically 10% from the measured ones, and within 25% four times in five, though small ones can be far off."}, "notes": ["The gradients are for atoms at rest. Vzz is the tensor's principal value of largest size. A coupling is the size of eQVzz/h, for the isotope's tabulated quadrupole moment Q (Stone, IAEA, INDC(NDS)-0833, 2021). A site's number counts its element's sites in the structure's order.", "Spin–orbit coupling is left out, which can move the gradients at and beside Sn. In our tests it moved some heavy elements' by next to nothing, and Bi's in Bi₂Se₃ by over half."], "caution": "Some of these results are doubtful; see the notes after them.", "structure": {"cell": {"a": 4.727, "c": 10.074}, "sites": [["Ba", "2g", 0, 0, 0.2466], ["Ag", "1c", "1/3", "2/3", 0], ["Zn", "1f", "2/3", "1/3", 0.5], ["Sn", "1d", "1/3", "2/3", 0.5], ["Sn", "1e", "2/3", "1/3", 0]], "relaxed_in": "r²SCAN", "starting_structure": "a calculated one from the Open Quantum Materials Database"}, "values": {"sites": {"Ba": {"Vzz_1e21_V_per_m2": -3.09, "asymmetry": 0.0, "isotope": "137Ba", "quadrupole_coupling_size_MHz": 17.6, "highest_NQR_line_MHz": 8.81}, "Ag": {"Vzz_1e21_V_per_m2": 10.9, "asymmetry": 0.0}, "Zn": {"Vzz_1e21_V_per_m2": 8.25, "asymmetry": 0.0, "Vzz_axis": "along c", "isotope": "67Zn", "quadrupole_coupling_size_MHz": 24.3, "highest_NQR_line_MHz": 7.3}, "Sn1": {"Vzz_1e21_V_per_m2": -11.8, "asymmetry": 0.0}, "Sn2": {"Vzz_1e21_V_per_m2": -14.7, "asymmetry": 0.0}}}, "ground_state": {"method": "r²SCAN", "program": "dft", "energy_above_hull_meV_per_atom": 24, "magnetic_order": "none"}, "notes_on_the_results": {"notes": ["At Ba, Ag, Sn1 and Sn2, a coarser mesh of k-points may change the gradient by up to a quarter, or by 0.04 × 10²¹ V/m² where it is small."]}, "run_times": {"this_property": ["r²SCAN single point with electric field gradients, 2 runs (6 atoms): 34 s (1,372 k-points) and 54 s (2,312 k-points) on 4 vCPUs (AMD EPYC)."]}}